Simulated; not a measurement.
{"formula": "La3Co7C2", "space_group": "R-3m", "property": "electric field gradients and quadrupole couplings", "method": {"name": "r²SCAN", "program": "dft", "known_error": "In our tests on 74 crystals, none a known magnet or with a U, 83 quadrupole couplings lay typically 10% from the measured ones, but small ones can be far off, and in four salts with nearly degenerate d orbitals Fe's Mössbauer splittings were mostly 1.6 to 3 times too large."}, "notes": ["The gradients are for atoms at rest. Vzz is the tensor's principal value of largest size. A coupling is the size of eQVzz/h, for the isotope's tabulated quadrupole moment Q (Stone, IAEA, INDC(NDS)-0833, 2021). A site's number counts its element's sites in the structure's order.", "The gradients are those of the magnetic state, whose order, uneven filling of the orbitals or slight distortion can give a site a gradient or an asymmetry that the structure's symmetry forbids. Where it makes a site's atoms differ, the largest is given. An NQR line leaves out the hyperfine field of that order, which would split it.", "The remaining notes are on the crystal's structure and ground state.", "r²SCAN puts the magnetic metals Cr, Fe and Co too low in energy beside many of their compounds, so one that has been made can seem unstable, most of all where that element is among its competing phases.", "r²SCAN can give a metal moments that are too large, or that the real one lacks, and can choose the wrong order."], "caution": "Some of these results are doubtful; see the notes after them.", "values": {"sites": {"La1": {"Vzz_1e21_V_per_m2": 34.6, "asymmetry": 0.0, "isotope": "139La", "quadrupole_coupling_size_MHz": 173, "highest_NQR_line_MHz": 37.0}, "La2": {"Vzz_1e21_V_per_m2": -5.3, "asymmetry": 0.0, "isotope": "139La", "quadrupole_coupling_size_MHz": 26.4, "highest_NQR_line_MHz": 5.66}, "Co1": {"Vzz_1e21_V_per_m2": -2.0, "asymmetry": 0.0, "Vzz_axis": "along c", "isotope": "59Co", "quadrupole_coupling_size_MHz": 20.3, "highest_NQR_line_MHz": 4.35}, "Co2": {"Vzz_1e21_V_per_m2": -1.34, "asymmetry": 0.49, "Vzz_axis": "at 59° to its shortest bond (to C)", "isotope": "59Co", "quadrupole_coupling_size_MHz": 13.6, "highest_NQR_line_MHz": 2.84}, "C": {"Vzz_1e21_V_per_m2": 0.17, "asymmetry": 0.0}}}, "structure": {"cell": {"a": 5.151, "c": 21.217}, "sites": [["La", "3a", 0, 0, 0], ["La", "6c", 0, 0, 0.1444], ["Co", "3b", 0, 0, 0.5], ["Co", "18h", 0.1611, 0.8389, 0.394], ["C", "6c", 0, 0, 0.3295]], "relaxed_in": "r²SCAN", "starting_structure": "a calculated one, made by putting other elements into a structure from the Materials Project or the Crystallography Open Database and relaxing it with the learned potential PET-OMat"}, "ground_state": {"method": "r²SCAN", "program": "dft", "energy_above_hull_meV_per_atom": 151, "magnetic_order": "antiferromagnetic"}, "notes_on_the_results": {"notes": ["By Löwdin's projections, Co1's d orbitals hold 7.81 electrons, and dxy + dx²−y² − (dxz + dyz)/2 − dz² is +0.24, with z along the axis of Vzz; Co2's d orbitals hold 7.87 electrons, and dxy + dx²−y² − (dxz + dyz)/2 − dz² is +0.01, with z along the axis of Vzz. These counts move charge from anions to cations, so they compare only between sites with like neighbours, and to about 0.03 electron. A positive imbalance makes Vzz more positive, but uneven p orbitals, which aren't counted, often outweigh it.", "At La1, La2 and C, a coarser mesh of k-points may change the gradient by up to a quarter, or by 0.04 × 10²¹ V/m² where it is small."]}, "run_times": {"this_property": ["r²SCAN single point with electric field gradients, 2 runs (24 atoms, spin-polarised): 54 s (392 k-points) and 1.7 min (722 k-points) on 16 vCPUs (AMD EPYC).", "r²SCAN single point (24 atoms, 392 k-points, spin-polarised): 74 s on 16 vCPUs (AMD EPYC).", "Together these used 61 vCPU-minutes."]}}